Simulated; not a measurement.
{"formula": "Sr6YCr(BO3)6", "space_group": "R-3", "property": "infrared spectrum", "method": {"name": "r²SCAN+U (U = 1 eV on Cr), from the harmonic vibrations at Γ and the Born charges, with those charges from Berry phases, and with the electronic permittivity in HSE06", "program": "dft", "known_error": "In our tests of r²SCAN on 200 measured infrared and Raman lines of 41 crystals, half of the frequencies were within 1.6% and nine in ten within 7%, soft ones worst, but no intensity was compared with a measurement; none of those tests was on a magnet."}, "notes": ["In our tests HSE06's electronic permittivity was 5% below the measured one in MnO, and 7 to 25% below PBEsol+U's in four oxides.", "By symmetry, the optical modes are 15Ag + 15Eg, seen in Raman spectra alone; and 16Au + 16Eu, seen in infrared spectra alone.", "The lines are at their harmonic, transverse frequencies. Stability away from Γ wasn't calculated. Intensities are areas, averaged over directions and for a mole of the formula as it's written. A relative one has the largest as 100, and is null where symmetry forbids the line. Brackets give the direction of the field that is absorbed. Only the main shares of the kinetic energy are given. A line with no motion named may still stretch bonds.", "The remaining notes are on the crystal's structure and ground state.", "In our tests on oxides, the gap in r²SCAN with a U missed measured ones by 0.5 eV on average, and was about as often too wide as too narrow.", "r²SCAN+U can choose the wrong magnetic order, or give one to a crystal that really has none."], "caution": "The crystal's structure or ground state is in some doubt; see the notes after the results.", "structure": {"cell": {"a": 12.194, "c": 9.141}, "sites": [["Sr", "18f", 0.0426, 0.4716, 0.3049], ["Y", "3a", 0, 0, 0], ["Cr", "3b", 0, 0, 0.5], ["B", "18f", 0.057, 0.1923, 0.2414], ["O", "18f", 0.0071, 0.2632, 0.1908], ["O", "18f", 0.0326, 0.8715, 0.1509], ["O", "18f", 0.0432, 0.157, 0.3874]], "relaxed_in": "r²SCAN+U (U = 1 eV on Cr)", "starting_structure": "a calculated one from the Materials Cloud three-dimensional crystals database, as copied in the data set Massive Atomic Diversity"}, "values": {"infrared_active_lines": 32, "strongest_line_cm-1": 1196, "its_intensity_km_per_mol": 7678, "total_intensity_km_per_mol": 24489, "highest_polar_longitudinal_frequency_cm-1": 1351, "lines": [{"frequency_cm-1": 96, "symmetry": "Ag", "relative_intensity": null, "raman_active": true, "kinetic_energy": "Sr 88%"}, {"frequency_cm-1": 102, "symmetry": "Au (∥ c)", "relative_intensity": 0, "raman_active": false, "kinetic_energy": "Sr 87%"}, {"frequency_cm-1": 104, "symmetry": "Eu (⊥ c)", "relative_intensity": 2, "raman_active": false, "kinetic_energy": "Sr 73%"}, {"frequency_cm-1": 104, "symmetry": "Eg", "relative_intensity": null, "raman_active": true, "kinetic_energy": "Sr 95%"}, {"frequency_cm-1": 112, "symmetry": "Ag", "relative_intensity": null, "raman_active": true, "kinetic_energy": "Sr 74%, O 25%"}, {"frequency_cm-1": 120, "symmetry": "Eu (⊥ c)", "relative_intensity": 1, "raman_active": false, "kinetic_energy": "Sr 75%"}, {"frequency_cm-1": 121, "symmetry": "Au (∥ c)", "relative_intensity": 3, "raman_active": false, "kinetic_energy": "Sr 40%, O 32%, Y 21%"}, {"frequency_cm-1": 136, "symmetry": "Eg", "relative_intensity": null, "raman_active": true, "kinetic_energy": "Sr 93%"}, {"frequency_cm-1": 148, "symmetry": "Ag", "relative_intensity": null, "raman_active": true, "kinetic_energy": "Sr 89%"}, {"frequency_cm-1": 153, "symmetry": "Ag", "relative_intensity": null, "raman_active": true, "kinetic_energy": "O 69%, Sr 24%"}, {"frequency_cm-1": 158, "symmetry": "Eu (⊥ c)", "relative_intensity": 8, "raman_active": false, "kinetic_energy": "O 37%, Y 27%, Sr 19%"}, {"frequency_cm-1": 162, "symmetry": "Au (∥ c)", "relative_intensity": 0, "raman_active": false, "kinetic_energy": "Sr 40%, O 30%, Y 23%"}, {"frequency_cm-1": 171, "symmetry": "Au (∥ c)", "relative_intensity": 3, "raman_active": false, "kinetic_energy": "Sr 46%, O 35%"}, {"frequency_cm-1": 171, "symmetry": "Eg", "relative_intensity": null, "raman_active": true, "kinetic_energy": "Sr 88%"}, {"frequency_cm-1": 187, "symmetry": "Eu (⊥ c)", "relative_intensity": 1, "raman_active": false, "kinetic_energy": "O 55%, Sr 22%"}, {"frequency_cm-1": 197, "symmetry": "Eg", "relative_intensity": null, "raman_active": true, "kinetic_energy": "O 84%", "motion": "shifts BO₃ groups"}, {"frequency_cm-1": 201, "symmetry": "Eu (⊥ c)", "relative_intensity": 20, "raman_active": false, "kinetic_energy": "O 49%, Sr 41%"}, {"frequency_cm-1": 208, "symmetry": "Ag", "relative_intensity": null, "raman_active": true, "kinetic_energy": "O 82%"}, {"frequency_cm-1": 215, "symmetry": "Eg", "relative_intensity": null, "raman_active": true, "kinetic_energy": "O 85%"}, {"frequency_cm-1": 219, "symmetry": "Au (∥ c)", "relative_intensity": 6, "raman_active": false, "kinetic_energy": "O 56%, Sr 21%"}, {"frequency_cm-1": 223, "symmetry": "Eu (⊥ c)", "relative_intensity": 2, "raman_active": false, "kinetic_energy": "O 76%"}, {"frequency_cm-1": 238, "symmetry": "Ag", "relative_intensity": null, "raman_active": true, "kinetic_energy": "O 86%"}, {"frequency_cm-1": 239, "symmetry": "Au (∥ c)", "relative_intensity": 0, "raman_active": false, "kinetic_energy": "O 78%"}, {"frequency_cm-1": 241, "symmetry": "Eg", "relative_intensity": null, "raman_active": true, "kinetic_energy": "O 89%", "motion": "turns BO₃ groups"}, {"frequency_cm-1": 250, "symmetry": "Eu (⊥ c)", "relative_intensity": 4, "raman_active": false, "kinetic_energy": "O 87%", "motion": "turns BO₃ groups"}, {"frequency_cm-1": 279, "symmetry": "Ag", "relative_intensity": null, "raman_active": true, "kinetic_energy": "O 82%", "motion": "shifts BO₃ groups"}, {"frequency_cm-1": 279, "symmetry": "Eg", "relative_intensity": null, "raman_active": true, "kinetic_energy": "O 85%", "motion": "shifts BO₃ groups"}, {"frequency_cm-1": 284, "symmetry": "Au (∥ c)", "relative_intensity": 4, "raman_active": false, "kinetic_energy": "O 77%"}, {"frequency_cm-1": 298, "symmetry": "Eu (⊥ c)", "relative_intensity": 2, "raman_active": false, "kinetic_energy": "O 80%", "motion": "shifts BO₃ groups"}, {"frequency_cm-1": 306, "symmetry": "Eg", "relative_intensity": null, "raman_active": true, "kinetic_energy": "O 87%", "motion": "shifts BO₃ groups"}, {"frequency_cm-1": 308, "symmetry": "Au (∥ c)", "relative_intensity": 2, "raman_active": false, "kinetic_energy": "O 84%", "motion": "turns BO₃ groups"}, {"frequency_cm-1": 338, "symmetry": "Eu (⊥ c)", "relative_intensity": 8, "raman_active": false, "kinetic_energy": "O 79%", "motion": "turns BO₃ groups"}, {"frequency_cm-1": 339, "symmetry": "Ag", "relative_intensity": null, "raman_active": true, "kinetic_energy": "O 88%"}, {"frequency_cm-1": 342, "symmetry": "Au (∥ c)", "relative_intensity": 15, "raman_active": false, "kinetic_energy": "Cr 58%, O 36%"}, {"frequency_cm-1": 347, "symmetry": "Eg", "relative_intensity": null, "raman_active": true, "kinetic_energy": "O 94%", "motion": "turns BO₃ groups"}, {"frequency_cm-1": 368, "symmetry": "Au (∥ c)", "relative_intensity": 3, "raman_active": false, "kinetic_energy": "O 84%", "motion": "turns BO₃ groups"}, {"frequency_cm-1": 401, "symmetry": "Eu (⊥ c)", "relative_intensity": 10, "raman_active": false, "kinetic_energy": "Cr 56%, O 39%", "motion": "stretches Cr–O"}, {"frequency_cm-1": 431, "symmetry": "Ag", "relative_intensity": null, "raman_active": true, "kinetic_energy": "O 89%", "motion": "turns BO₃ groups"}, {"frequency_cm-1": 581, "symmetry": "Eg", "relative_intensity": null, "raman_active": true, "kinetic_energy": "O 91%", "motion": "bends BO₃ groups"}, {"frequency_cm-1": 585, "symmetry": "Eu (⊥ c)", "relative_intensity": 2, "raman_active": false, "kinetic_energy": "O 91%", "motion": "bends BO₃ groups"}, {"frequency_cm-1": 587, "symmetry": "Au (∥ c)", "relative_intensity": 0, "raman_active": false, "kinetic_energy": "O 92%", "motion": "bends BO₃ groups"}, {"frequency_cm-1": 590, "symmetry": "Ag", "relative_intensity": null, "raman_active": true, "kinetic_energy": "O 92%", "motion": "bends BO₃ groups"}, {"frequency_cm-1": 606, "symmetry": "Au (∥ c)", "relative_intensity": 0, "raman_active": false, "kinetic_energy": "O 87%", "motion": "bends BO₃ groups"}, {"frequency_cm-1": 611, "symmetry": "Eg", "relative_intensity": null, "raman_active": true, "kinetic_energy": "O 89%", "motion": "bends BO₃ groups"}, {"frequency_cm-1": 613, "symmetry": "Ag", "relative_intensity": null, "raman_active": true, "kinetic_energy": "O 86%", "motion": "bends BO₃ groups"}, {"frequency_cm-1": 624, "symmetry": "Eu (⊥ c)", "relative_intensity": 1, "raman_active": false, "kinetic_energy": "O 88%", "motion": "bends BO₃ groups"}, {"frequency_cm-1": 745, "symmetry": "Eu (⊥ c)", "relative_intensity": 17, "raman_active": false, "kinetic_energy": "B 79%, O 21%", "motion": "bends BO₃ groups"}, {"frequency_cm-1": 751, "symmetry": "Au (∥ c)", "relative_intensity": 2, "raman_active": false, "kinetic_energy": "B 78%, O 22%", "motion": "bends BO₃ groups"}, {"frequency_cm-1": 761, "symmetry": "Eg", "relative_intensity": null, "raman_active": true, "kinetic_energy": "B 77%, O 23%", "motion": "bends BO₃ groups"}, {"frequency_cm-1": 768, "symmetry": "Ag", "relative_intensity": null, "raman_active": true, "kinetic_energy": "B 74%, O 25%", "motion": "bends BO₃ groups"}, {"frequency_cm-1": 930, "symmetry": "Au (∥ c)", "relative_intensity": 0, "raman_active": false, "kinetic_energy": "O 98%", "motion": "stretches B–O symmetrically"}, {"frequency_cm-1": 935, "symmetry": "Eg", "relative_intensity": null, "raman_active": true, "kinetic_energy": "O 99%", "motion": "stretches B–O symmetrically"}, {"frequency_cm-1": 936, "symmetry": "Eu (⊥ c)", "relative_intensity": 1, "raman_active": false, "kinetic_energy": "O 99%", "motion": "stretches B–O symmetrically"}, {"frequency_cm-1": 945, "symmetry": "Ag", "relative_intensity": null, "raman_active": true, "kinetic_energy": "O 99%", "motion": "stretches B–O symmetrically"}, {"frequency_cm-1": 1196, "symmetry": "Au (∥ c)", "relative_intensity": 100, "raman_active": false, "kinetic_energy": "B 77%, O 23%", "motion": "stretches B–O antisymmetrically"}, {"frequency_cm-1": 1207, "symmetry": "Eg", "relative_intensity": null, "raman_active": true, "kinetic_energy": "B 74%, O 26%", "motion": "stretches B–O antisymmetrically"}, {"frequency_cm-1": 1223, "symmetry": "Eu (⊥ c)", "relative_intensity": 23, "raman_active": false, "kinetic_energy": "B 74%, O 25%", "motion": "stretches B–O antisymmetrically"}, {"frequency_cm-1": 1291, "symmetry": "Eu (⊥ c)", "relative_intensity": 77, "raman_active": false, "kinetic_energy": "B 73%, O 27%", "motion": "stretches B–O antisymmetrically"}, {"frequency_cm-1": 1293, "symmetry": "Ag", "relative_intensity": null, "raman_active": true, "kinetic_energy": "B 73%, O 27%", "motion": "stretches B–O antisymmetrically"}, {"frequency_cm-1": 1295, "symmetry": "Eg", "relative_intensity": null, "raman_active": true, "kinetic_energy": "B 73%, O 27%", "motion": "stretches B–O antisymmetrically"}, {"frequency_cm-1": 1310, "symmetry": "Au (∥ c)", "relative_intensity": 3, "raman_active": false, "kinetic_energy": "B 73%, O 27%", "motion": "stretches B–O antisymmetrically"}, {"frequency_cm-1": 1317, "symmetry": "Ag", "relative_intensity": null, "raman_active": true, "kinetic_energy": "B 70%, O 30%", "motion": "stretches B–O antisymmetrically"}]}, "ground_state": {"method": "r²SCAN+U", "program": "dft", "energy_above_hull_meV_per_atom": 0, "magnetic_order": "ferromagnetic", "kind_of_order_is_decided_in_this_method": false}, "notes_on_the_results": {"notes": ["The Born charges, as means over directions and each element's atoms, are 2.52 for Sr, 3.75 for Y, 3.13 for Cr, 2.10 for B and −1.92 for O.", "The remaining notes are on the crystal's structure and ground state.", "The magnetic order is undecided, since the lowest states are too close to rank with confidence. The spins lie 7.7 Å or more apart and hardly couple, so they would be paramagnetic at all but the lowest temperatures."]}, "run_times": {"this_property": ["r²SCAN+U finite-difference Γ-point phonons with their ground state (32 atoms, 3×3×3 k-mesh, spin-polarised): 17 min on 16 vCPUs (AMD EPYC).", "r²SCAN+U single point with Berry-phase polarisation, 33 runs (32 atoms, 3×3×3 k-mesh, spin-polarised): 42 s to 2.2 min each on 16 vCPUs (AMD EPYC), summing to 51 min.", "HSE06 single point (32 atoms, 2×2×2 k-mesh, spin-polarised): 39 s on 16 vCPUs (AMD EPYC).", "HSE06 DFPT permittivity and Born charges with their ground state (32 atoms, 2×2×2 k-mesh, spin-polarised): 5.3 min on 32 vCPUs (AMD EPYC).", "Together these used 21 vCPU-hours."]}}